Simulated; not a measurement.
{"formula": "Na2CdGe2Se6", "space_group": "Cc", "property": "relaxed structure and ground state", "method": {"name": "OFR2", "program": "VASP 6.6.1", "in_general": "The crystal is relaxed with density functional theory in VASP, a plane-wave PAW code, using OFR2, a meta-GGA functional that takes the density's Laplacian in place of the orbitals' kinetic energy, with spin. DFT starts from a learned potential's guess (PET-MAD or PET-OMat) where that lies near the starting structure, and from the starting structure too where the guess goes far. A few collinear magnetic orders are tried wherever a moment survives, and the relaxation keeps the starting symmetry unless such an order lowers it. All this is at 0 K, for perfectly ordered crystals, without zero-point energy, spin–orbit coupling, a Hubbard U or long-range dispersion forces. VASP gives the energies, forces and stresses, and our own optimiser moves the atoms and the cell, with the stress corrected for the finite cutoff. In our tests 14 of 17 magnets with up to four atoms gave a result, for 4 to 38 core-hours each, and most larger ones hadn't after three hours on 16 CPUs. Its stress missed its energy's slope by enough to move the volumes of elemental H, Mn and Fe by 4 to 5%, and its forces on Zr were noisy by up to 0.08 eV/Å. Two elements that it doesn't take here converged in it to energies that seem too low by over 0.1 eV per atom, and a compound could do the same.", "caveats": ["In our tests this functional took one or more elements, which it isn't run on, to energies that seem too low by over 0.1 eV per atom. A compound could do the same."]}, "structure": {"cell": {"a": 7.53, "b": 13.169, "c": 12.069, "beta": 98.51}, "sites": [["Na", "4a", 0, 0.0053, 0], ["Na", "4a", 0.1069, 0.2994, 0.6339], ["Cd", "4a", 0.1678, 0.251, 0.2915], ["Ge", "4a", 0.047, 0.3601, 0.0116], ["Ge", "4a", 0.3597, 0.0225, 0.7629], ["Se", "4a", 0.0884, 0.0578, 0.2736], ["Se", "4a", 0.1287, 0.4321, 0.8443], ["Se", "4a", 0.3141, 0.3463, 0.1348], ["Se", "4a", 0.3429, 0.1888, 0.819], ["Se", "4a", 0.3723, 0.2863, 0.4846], ["Se", "4a", 0.3892, 0.0048, 0.0697]], "relaxed_in": "OFR2", "starting_structure": "a measured one from the Crystallography Open Database", "before_relaxation": {"space_group": "Cc", "cell": {"a": 7.589, "b": 13.182, "c": 12.069, "beta": 98.83}, "sites": [["Na", "4a", 0, 0.0066, 0], ["Na", "4a", 0.1046, 0.2986, 0.6273], ["Cd", "4a", 0.1699, 0.2499, 0.2908], ["Ge", "4a", 0.0473, 0.3611, 0.0121], ["Ge", "4a", 0.3636, 0.0231, 0.764], ["Se", "4a", 0.0953, 0.0565, 0.2735], ["Se", "4a", 0.1267, 0.4323, 0.845], ["Se", "4a", 0.3107, 0.345, 0.1345], ["Se", "4a", 0.35, 0.1882, 0.82], ["Se", "4a", 0.3757, 0.2842, 0.4832], ["Se", "4a", 0.3901, 0.0022, 0.0713]]}}, "values": {"volume_Å3_per_atom": 26.9, "density_g_per_cm3": 4.36, "formation_energy_eV_per_atom": -0.631, "band_gap_eV": 1.64, "least_direct_gap_eV": 1.64, "magnetic_order": "none"}, "measured": ["Measured at an unlisted temperature: a = 7.589 Å, b = 13.182 Å, c = 12.069 Å and β = 98.83° (Li et al., Dalton Transactions, 2017; COD 7041836). The relaxed volume is 0.8% smaller. In the measured cell, the relaxed fractional coordinates put every atom within 0.08 Å of its measured place."], "notes_on_the_results": {"notes": ["Relaxed Na₂CdGe₂Se₆: space group Cc, 22 atoms in the primitive cell, 26.90 Å³ per atom, 4.36 g/cm³", "Neighbours: Na1 has 6 Se at 2.91 to 3.34 Å. Na2 has 5 Se at 2.89 to 3.09 Å. Cd has 4 Se (1 at 2.61 and 3 at 2.64 Å) [CdSe₄ tetrahedron, angles 96 to 121°]. Ge1 and Ge2 have 4 Se at 2.30 to 2.43 Å [GeSe₄ tetrahedron, angles 97 to 116°]. Se1 and Se3 have 1 Ge at 2.32 Å, 1 Cd at 2.61 to 2.64 Å and 2 Na at 2.92 to 3.34 Å. Se2 and Se6 have 2 Ge at 2.39 to 2.43 Å (103 to 107° apart) and 2 Na at 2.93 to 3.27 Å. Se4 has 1 Ge at 2.30 Å, 1 Cd at 2.64 Å (Ge–Se–Cd 99°) and 1 Na at 3.02 Å. Se5 has 1 Ge at 2.33 Å, 1 Cd at 2.64 Å and 2 Na at 2.89 and 2.91 Å. The shortest Cd–Ge distance is 3.66 Å, Ge–Ge 3.79 Å and Na–Ge 3.87 Å.", "Formation energy: −0.631 eV per atom, from bcc Na (space group Im-3m), hcp Cd (space group P6_3/mmc), Ge (space group Fd-3m) and trigonal Se (space group P3_121).", "Magnetism: no moments survive from a start with parallel spins.", "Band gap (OFR2): 1.64 eV, direct, at Γ."]}, "run_times": {"this_calculation": ["The learned potential PET-MAD, first guess at the structure, which DFT may not use (22 atoms): 14 s on 4 vCPUs (AMD EPYC).", "VASP, OFR2 single point, 2 runs (22 atoms): 8.8 min (12 k-points, spin-polarised, light settings) and 13 min (40 k-points) on 16 vCPUs (AMD EPYC).", "The learned potential PET-OMat, finite-difference Hessian to precondition DFT's relaxation (22 atoms): 12 s on 4 vCPUs (AMD EPYC).", "VASP, OFR2 relaxation (22 atoms, 12 k-points, 3 steps): 31 min on 16 vCPUs (AMD EPYC).", "VASP, OFR2 single point with band energies (22 atoms, 18 k-points, bands at 50 k-points): 18 min on 16 vCPUs (AMD EPYC).", "Together these used 19 vCPU-hours."]}}